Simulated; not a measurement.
{"formula": "CuFeSe4", "space_group": "P2_1/c", "property": "band gap", "method": {"name": "HSE06, without phonons or spin–orbit coupling", "program": "dft", "known_error": "In our tests HSE06 left no gap in two magnets that are measured to have one of about 1 eV or more."}, "notes": ["The calculation keeps the crystal's symmetry, so it could miss a gap that needs orbitals or charges to order, or atoms to pair.", "The remaining notes are on the crystal's structure and ground state.", "Without a U, r²SCAN can turn an insulating sulfide or selenide with moments into a metal, as r²SCAN did GaV₄S₈ in our tests, though most such metals had no gap in HSE06 either.", "r²SCAN can give a metal moments that are too large, or that the real one lacks, and can choose the wrong order."], "structure": {"cell": {"a": 6.18, "b": 6.101, "c": 6.124, "beta": 90.17}, "sites": [["Cu", "2a", 0, 0, 0], ["Fe", "2d", 0.5, 0, 0.5], ["Se", "4e", 0.1117, 0.1106, 0.3891], ["Se", "4e", 0.3965, 0.6194, 0.383]], "relaxed_in": "r²SCAN", "starting_structure": "a guess, made by putting other elements into another crystal's structure, and relaxing or resizing it with learned potentials"}, "values": {"band_gap_eV": 0.0}, "ground_state": {"method": "r²SCAN", "program": "dft", "energy_above_hull_meV_per_atom": 52, "band_gap_eV": 0.0, "magnetic_order": "antiferromagnetic"}, "run_times": {"this_property": ["HSE06 single point with band energies, 2 runs (12 atoms, 72 k-points, spin-polarised): 2.8 min (bands at 12 k-points) and 3.0 min (bands at 10 k-points) on 16 vCPUs (AMD EPYC).", "PBEsol+U single point, 2 runs (12 atoms, 16 k-points, spin-polarised): 13 to 19 s each on 4 vCPUs (AMD EPYC).", "PBEsol+U search for the lowest filling of the orbitals (12 atoms, 16 k-points, spin-polarised, light settings): 29 s on 4 vCPUs (AMD EPYC).", "Together these used 97 vCPU-minutes."]}}